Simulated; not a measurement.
{"formula": "Ca2Pd5As2", "space_group": "P4/mmm", "property": "electric field gradients and quadrupole couplings", "method": {"name": "r²SCAN", "program": "dft", "known_error": "In our tests on 74 crystals, 83 quadrupole couplings of various elements lay typically 10% from the measured ones, and within 25% four times in five, though small ones can be far off."}, "notes": ["The gradients are for atoms at rest. Vzz is the tensor's principal value of largest size. A coupling is the size of eQVzz/h, for the isotope's tabulated quadrupole moment Q (Stone, IAEA, INDC(NDS)-0833, 2021). A site's number counts its element's sites in the structure's order."], "caution": "Some of these results are doubtful; see the notes after them.", "structure": {"cell": {"a": 4.298, "c": 8.786}, "sites": [["Ca", "1a", 0, 0, 0], ["Ca", "1b", 0, 0, 0.5], ["Pd", "1c", 0.5, 0.5, 0], ["Pd", "4i", 0, 0.5, 0.2248], ["As", "2h", 0.5, 0.5, 0.3579]], "relaxed_in": "r²SCAN", "starting_structure": "a calculated one from the Alexandria database"}, "values": {"sites": {"Ca1": {"Vzz_1e21_V_per_m2": 0.73, "asymmetry": 0.0, "isotope": "43Ca", "quadrupole_coupling_size_MHz": 0.724, "highest_NQR_line_MHz": 0.155}, "Ca2": {"Vzz_1e21_V_per_m2": -1.51, "asymmetry": 0.0, "isotope": "43Ca", "quadrupole_coupling_size_MHz": 1.49, "highest_NQR_line_MHz": 0.319}, "Pd1": {"Vzz_1e21_V_per_m2": null}, "Pd2": {"Vzz_1e21_V_per_m2": null}, "As": {"Vzz_1e21_V_per_m2": 15.3, "asymmetry": 0.0, "Vzz_axis": "along c (towards a neighbouring As)", "isotope": "75As", "quadrupole_coupling_size_MHz": 115, "highest_NQR_line_MHz": 57.5}}}, "ground_state": {"method": "r²SCAN", "program": "dft", "energy_above_hull_meV_per_atom": 46, "magnetic_order": "none"}, "notes_on_the_results": {"notes": ["In 10²¹ V/m², Vzz comes out as −1.33 (asymmetry 0.00) at Pd1 and −3.26 (asymmetry 0.55) at Pd2. That isn't given as a value, since it's what is left of large parts that cancel, on which our codes have disagreed.", "By Löwdin's projections, As's p orbital along the axis of Vzz holds 1.04 electrons, and the two across it 1.32 each on average. These counts move charge from anions to cations, so they compare only between sites with like neighbours, and to about 0.03 electron. In our tests such counts followed large changes of a gradient, but not always those of about 10%.", "At Ca1 and Ca2, a coarser mesh of k-points may change the gradient by up to a quarter, or by 0.04 × 10²¹ V/m² where it is small."]}, "run_times": {"this_property": ["r²SCAN single point with electric field gradients (9 atoms, 2,400 k-points): 13 s on 16 vCPUs (AMD EPYC).", "r²SCAN single point with electric field gradients (9 atoms, 1,152 k-points): 29 s on 4 vCPUs (AMD EPYC).", "r²SCAN single point (9 atoms, 512 k-points): 25 s on 4 vCPUs (AMD EPYC).", "Together these used 7.1 vCPU-minutes."]}}